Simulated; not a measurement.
{"formula": "Ba2MnSbO6", "space_group": "I4/mmm", "property": "band gap", "method": {"name": "HSE06, without phonons or spin–orbit coupling, but for the values that name the coupling", "program": "dft", "known_error": "In our tests on 44 magnetic insulators of 3d metals, HSE06 missed the measured gap, mostly an edge of absorption, by 0.7 eV on average, and was usually too wide."}, "notes": ["The least direct gap is taken within one spin.", "HSE06 can hold up moments and open a false gap in a compound that is really a metal, as many with one d electron or a mixed valence are.", "That is with the moments along c, and is only an estimate, since a magnet's band edges may be other states in the two methods.", "Coordinates of k are in the reciprocal axes of the conventional cell.", "The remaining notes are on the crystal's structure and ground state.", "r²SCAN+U can choose the wrong magnetic order, or give one to a crystal that really has none."], "structure": {"cell": {"a": 5.624, "c": 8.525}, "sites": [["Ba", "4d", 0, 0.5, 0.25], ["Mn", "2a", 0, 0, 0], ["Sb", "2b", 0, 0, 0.5], ["O", "4e", 0, 0, 0.271], ["O", "8h", 0.2454, 0.2454, 0]], "relaxed_in": "r²SCAN+U (U = 1.7 eV on Mn)", "starting_structure": "a calculated one from the Open Quantum Materials Database"}, "values": {"band_gap_eV": 1.69, "gap_type": "indirect", "valence_top_at": "Γ", "conduction_bottom_at": "zone-boundary point k = (0.5, 0.5, 0.5)", "least_direct_gap_eV": 2.43, "least_direct_gap_at": "zone-boundary point k = (0.5, 0.5, 0.5)", "band_gap_with_spin_orbit_eV": 1.69, "sizes_of_the_largest_moments_within_atomic_spheres_μB": {"Mn": 3.36}}, "ground_state": {"method": "r²SCAN+U", "program": "dft", "energy_above_hull_meV_per_atom": 0, "band_gap_eV": 0.57, "band_gap_with_spin_orbit_eV": 0.57, "magnetic_order": "ferromagnetic"}, "notes_on_the_results": {"notes": ["Both edges belong to the majority spin.", "Spin–orbit coupling doesn't change the gap in r²SCAN+U on this structure, and so is taken not to change HSE06's.", "The remaining notes are on the crystal's structure and ground state.", "The gap depends on the magnetic order: on the k-points of the final runs in r²SCAN+U, an order with opposed spins at +13.3 meV per Mn has a gap about 1.0 eV wider than the given order's."]}, "run_times": {"this_property": ["HSE06 single point with band energies (10 atoms, 75 k-points, bands at 4 k-points, spin-polarised): 31 s on 16 vCPUs (AMD EPYC)."]}}